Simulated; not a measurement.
{"formula": "BaZnPF", "space_group": "P4/nmm", "property": "point defect", "of": {"defect": "O on P's site"}, "method": {"name": "r²SCAN supercell at one k-point, searched from several starting structures in PBEsol, corrected for its size, and set against HSE06's band edges", "program": "VASP 6.6.1, with our DFT code for the band edges and the permittivity, and pydefect 0.10.1 for the correction"}, "notes": ["Charges from +1 to −1 were calculated, in a supercell of 64 atoms whose images lie 11.7 Å apart. There, at one mean-value k-point, away from Γ, VASP relaxed ten defect structures with PBEsol, and then, with r²SCAN, the best at each charge that the defect held. A relaxation stops, often at its first step in the second functional, once it is predicted to gain under 4 meV more in the first or 8 meV in the second, and that gain is counted. One that runs out of steps may have up to 50 meV left. The size correction (after Kumagai and Oba) uses a static permittivity of 12.8 to 17.4 by axis.", "F₂ and O₂ are taken as no richer than at 1000 K and 1 bar, and all else is at 0 K.", "Only the nearest neighbours are listed, so longer bonds may be left out."], "values": {"host_band_gap_eV": 1.23, "stable_charges": [1, 0], "transition_levels": [{"charges": "+1/0", "above_valence_band_eV": 1.21, "below_conduction_band_eV": 0.01, "kind": "shallow donor"}], "formation_energy_with_fermi_level_at_valence_band_top_eV": {"+1": 1.04, "0": 2.25, "-1": 3.61}, "formation_energy_with_fermi_level_in_mid_gap_eV": 1.65, "growth_for_these_energies": {"favours_the_defect": "most", "chemical_potentials_from_elements_at_0_K_eV": {"O": -4.29, "P": -1.37}, "in_equilibrium_with": ["solid BaF₂ from the Materials Project", "solid BaZn₁₃ from the Materials Project", "solid Ba₂ZnP₂ (structure by analogy)", "solid Ba₅(PO₄)₃F from the Materials Project"]}}, "structure": {"origin_choice": 2, "cell": {"a": 4.141, "c": 9.497}, "sites": [["Ba", "2c", 0.25, 0.25, 0.3312], ["Zn", "2a", 0.75, 0.25, 0], ["P", "2c", 0.25, 0.25, 0.8531], ["F", "2b", 0.75, 0.25, 0.5]], "relaxed_in": "r²SCAN", "starting_structure": "a measured one from the Crystallography Open Database"}, "ground_state": {"method": "r²SCAN", "program": "our DFT code", "energy_above_hull_meV_per_atom": 0, "magnetic_order": "none"}, "notes_on_the_results": {"notes": ["Aligned by the mean electrostatic potential, HSE06's valence-band top lies 0.29 eV below r²SCAN's, and its conduction-band bottom 0.20 eV above r²SCAN's, whose gap is 0.74 eV with the supercell's settings. Unless it is said below, a deep level stays put while those edges move, so its depth changes by that edge's shift.", "The level (+1/0) is shallow: no deeper state of its electron was found by a search that began in PBEsol, and a hydrogen-like model with a calculated band mass of 0.26 free-electron masses binds it by roughly 0.014 eV. No negative state was found to be stable in the gap (though the crossing (+1/−1) lies only 0.06 eV inside the conduction band).", "At a charge of +1, it has 2 Zn at 1.99 Å and 3 Ba at 2.74 to 3.50 Å, where P had 4 Zn at 2.50 Å and 4 Ba at 3.41 Å (of which 1 Ba is now 4.21 Å away and 2 Zn are now 3.30 Å away), and lies 0.8 Å off the site.", "At a charge of −1 it or the atoms near it can rearrange, but the best such structure that was found misses being stable by 0.14 eV where it comes nearest: it has 2 Zn at 1.96 Å and 3 Ba at 2.53 to 3.44 Å, where P had 4 Zn at 2.50 Å and 4 Ba at 3.41 Å (of which 1 Ba is now 4.51 Å away and 2 Zn are now 3.25 Å away), and lies 1.2 Å off the site.", "The remaining notes are on the crystal's structure and ground state.", "At its size, the gap in r²SCAN is typically 20 to 40% too narrow, by our tests, and can be under half the real one."], "on_the_method": {"known_error": "Twenty donors' levels were 0.15 eV from measured ones on average, but the seven deeper than 0.1 eV were 0.4 off and the worst 1.4; formation energies were 0.5 eV off for Schottky and Frenkel pairs, nearly all in halides, and a like calculation of neutral oxygen vacancies was 0.8 eV off."}}, "run_times": {"this_property": ["Our DFT code, r²SCAN single point (8 atoms, 64 k-points): 8 s on 4 vCPUs (AMD EPYC).", "Our DFT code, HSE06 single point (8 atoms, 147 k-points): 25 s on 16 vCPUs (Intel Xeon).", "Our DFT code, r²SCAN single point with band energies (8 atoms, 147 k-points, bands at 4 k-points): 6 s on 4 vCPUs (Intel Xeon).", "Our DFT code, r²SCAN DFPT Γ-point phonons, permittivity and Born charges with their ground state (8 atoms, 256 k-points, further k-points of its own for the field's response): 48 s on 16 vCPUs (AMD EPYC).", "pydefect, finite-size charge corrections, 9 runs: 2 to 3 s each on 4 vCPUs, summing to 21 s.", "Its runs, timed or not, include those on the perfect crystal, and any on an element, but not those behind its hull of competing phases."]}}